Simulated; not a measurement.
{"formula": "GaSiAsS", "space_group": "P3m1", "property": "orbital make-up of the electronic states", "method": {"name": "r²SCAN+rVV10, with Löwdin's projections of the states", "program": "our DFT code", "known_error": "In our tests on 61 crystals, our DFT code and VASP agreed within 0.05 eV on a centre and 1 point on a share nine times in ten, but another choice of orbitals often changes a share by 10 to 60% of itself, and typically moves a centre by 0.1 eV, or by 0.3 for an early metal's d and 0.7 for a metal's p."}, "notes": ["Our DFT code projects the states on free atoms' orbitals, made orthogonal by Löwdin's method, and our own script averages over energy, so counts and shares are approximate.", "A shell's centre is the mean energy of the middle 80% of its filled states, over all its element's atoms, and its marks are the means around their 10% and 90% points. Its count includes its share of the bonds, so a formally empty shell has one too.", "Energies are from the valence-band top, and states are counted down to −17 eV. A shell may have gaps between its marks, so its centre is a mean and needn't be a level. Weight in a distant band can pull a mark far out, and the centre too.", "The shares of the highest filled and the lowest empty state are means over any states that are degenerate with them. Those within 0.3 eV can differ, since a flatter band nearby can outweigh that state.", "The rest of the states lies in shells that aren't named, such as most elements' outer s, or in no orbital, as between the atoms.", "The remaining notes are on the crystal's structure and ground state.", "The gap in r²SCAN+rVV10 is typically 20 to 30% too narrow, by our tests."], "values": {"filled_shells": {"Ga 4s": {"electrons_per_atom": 1.1, "centre_eV": -7.67, "lower_mark_eV": -13.8, "upper_mark_eV": -2.9}, "Ga 4p": {"electrons_per_atom": 1.7, "centre_eV": null, "lower_mark_eV": null, "upper_mark_eV": -2.4}, "Si 3p": {"electrons_per_atom": 2.6, "centre_eV": null, "lower_mark_eV": null, "upper_mark_eV": -1.5}, "As 4s": {"electrons_per_atom": 1.6, "centre_eV": -10.64, "lower_mark_eV": -13.2, "upper_mark_eV": -3.6}, "As 4p": {"electrons_per_atom": 3.5, "centre_eV": -3.24, "lower_mark_eV": -7.6, "upper_mark_eV": -1.2}, "S 3p": {"electrons_per_atom": 4.5, "centre_eV": -4.04, "lower_mark_eV": -7.2, "upper_mark_eV": -2.2}}, "shares_within_0.3_eV_of_the_valence_band_top_percent": {"S 3p": 36, "As 4p": 33, "Si 3p": 11, "Ga 4s": 7, "Ga 4p": 6, "As 4s": 3, "the rest": 4}, "shares_within_0.3_eV_of_the_conduction_band_bottom_percent": {"As 4p": 22, "Si 3p": 20, "Ga 4p": 16, "S 3p": 9, "Ga 4s": 7, "As 4s": 4, "the rest": 22}, "shares_of_the_highest_filled_state_percent": {"S 3p": 40, "As 4p": 32, "Si 3p": 10, "Ga 4s": 8, "Ga 4p": 4, "As 4s": 3, "the rest": 4}, "shares_of_the_lowest_empty_state_percent": {"As 4p": 19, "Si 3p": 18, "Ga 4p": 16, "Ga 4s": 12, "S 3p": 12, "As 4s": 2, "the rest": 21}}, "structure": {"cell": {"a": 3.645, "c": 7.796}, "sites": [["Ga", "1a", 0, 0, 0], ["Si", "1a", 0, 0, 0.306], ["As", "1b", "1/3", "2/3", 0.4453], ["S", "1c", "2/3", "1/3", 0.8679]], "relaxed_in": "r²SCAN+rVV10", "starting_structure": "a calculated one from the Alexandria database"}, "ground_state": {"method": "r²SCAN+rVV10", "program": "our DFT code", "energy_above_hull_meV_per_atom": 82, "magnetic_order": "none"}, "notes_on_the_results": {"notes": ["Part of Ga 4p lies far down, among the s bands, which pull its lower mark down to −14.0 eV, and can pull its centre too, which comes out at −6.22 eV, so neither is given as a value.", "Part of Si 3p lies far down, among the s bands, which pull its lower mark down to −11.0 eV, and can pull its centre too, which comes out at −4.36 eV, so neither is given as a value."]}, "run_times": {"this_property": ["Our DFT code, r²SCAN+rVV10 single point with density of states (4 atoms, 256 k-points, 2,268-point k-mesh for the density of states): 26 s on 4 vCPUs (AMD EPYC)."]}}